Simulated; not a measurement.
{"molecule": "BrCl", "what": "The cross section and rate for the ionisation of bromine monochloride by electrons, with its polarisability, in the gas", "formula": "BrCl", "about": "Each species is calculated as one molecule in vacuum, in its lowest form found. Molecules are chosen to fill series, and some have never been made.", "series": ["The ions of diatomic halogens, in the gas", "The ions of MCl, in the gas", "The ions of BrX, in the gas"], "method": {"structure": "The lowest form found of the neutral, a singlet, from starts that the learned potential OrbMol-v2 proposed. It was relaxed in ωB97X-D3(BJ), in PySCF.", "cross_section": "The binary-encounter-Bethe (BEB) model of Kim and Rudd (Phys. Rev. A 50, 3954), a formula with no fitted constant, on the binding and kinetic energies of Hartree–Fock orbitals from PySCF 2.15.1. Those are in def2-TZVP. The level with the largest share (94%) of the orbital that ωB97X-D3(BJ)'s ion lacks is moved to ωB97M-V's vertical ionisation energy, as is any that lies above that, and the others keep Hartree–Fock's energies, which are often too deep. The rates depend strongly on those levels, so they're rougher than the peak. It's the total over all the ions that a collision gives, but leaves out excitation followed by autoionisation. Orbitals of like energies are listed together. Atoms beyond Ne have that basis uncontracted, and SBKJC core potentials, after Huo and Kim (Chem. Phys. Lett. 319, 576). Ionisation from those cores is left out.", "on_G₀W₀'s_levels": "The same sum, on ωB97X-D3(BJ)'s orbitals in that basis, with their binding energies from PySCF's G₀W₀ (density-fitted, by analytic continuation), and with no level moved. Each estimates a band of the photoelectron spectrum, without spin–orbit coupling, though beyond about 20 eV a real band often breaks up into satellites. Levels that DFT puts deeper than 40 eV only keep DFT's energies, and are marked so. A level's make-up is Löwdin's, in the free atoms' orbitals.", "dipole_and_polarisability": "ωB97M-V without its VV10 term, in PySCF, with all electrons in x2c-TZVPPall and diffuse functions. The polarisability is the electronic part alone, from the dipole in small static fields."}, "checks_against_measurements": ["On 13 measured peak cross sections of main-group molecules (etchants, CO2 and halides of Si, Ga, Ge and Sn), BEB on Hartree–Fock's levels is off by a mean of 1.54 Å² (20.6%), and it misses the limits that were set beforehand (20% in values, 50% in their differences, and 85% of those with the right sign). Its mean signed error is -9.8%, and its largest is 3.71 Å². Its differences between related molecules are 38% off, and 10 of the 11 that are clearly not zero have the right sign. On those 13, BEB on G₀W₀'s levels is off by 22.7%, and misses the limits too. On 7 more (alcohols, oxides of nitrogen and C2H2), which are too few to judge, the two are off by 12.5% and 20.6%, or 16.1% and 19.5% with a rough value for SiMe4.", "The rates, and the cross sections away from the peak, aren't checked.", "On 240 measured photoelectron bands up to 20 eV, of 50 small closed-shell molecules with no metal (matched in order), G₀W₀ is off by a mean of 0.24 eV (1.6%) and at most 1.0 eV, which passes the limit of 3% that was set beforehand. On 58 measured first bands of closed shells, many with heavy atoms, G₀W₀ is off by a mean of 0.15 eV (1.3%) and at most 0.5 eV, which passes the limit of 3% that was set beforehand. Radicals' aren't checked.", "On 16 measured polarisabilities (of hydrides, halides, three metallocenes and OsO4), ωB97M-V is off by a mean of 0.31 Å³ (3.6%), which passes the limit of 6% that was set beforehand, as do its trends. It had no case like this one, so this counts as unchecked."], "vertical_ionisation_energy_eV": {"ωB97M-V": 10.88, "PBE0-D3(BJ)": 10.79, "r²SCAN-D4": 10.72, "B2GP-PLYP-D3(BJ)": 10.83, "CCSD(T)": 10.9}, "Hartree–Fock_orbitals_[binding_eV,kinetic_eV,electrons]": [[11.4, 22.3, 4, "moved to the ionisation energy"], [14.6, 20.2, 4], [15.4, 21.6, 2], [26.9, 16.2, 2], [31.9, 12.7, 2]], "BEB_cross_section_Å²": {"12 eV": 0.295, "15 eV": 1.12, "20 eV": 2.99, "30 eV": 5.27, "50 eV": 6.95, "70 eV": 7.16, "100 eV": 6.79, "200 eV": 5.15, "500 eV": 2.91, "1000 eV": 1.74}, "its_peak": {"eV": 66, "Å²": 7.17}, "BEB_rate_coefficient_for_Maxwellian_electrons_m³_per_s": {"kT = 2 eV": {"value": 1.7e-16, "with_the_methods'_highest_and_lowest_ionisation_energies": [1.7e-16, 1.9e-16]}, "kT = 3 eV": {"value": 1.5e-15, "with_the_methods'_highest_and_lowest_ionisation_energies": [1.5e-15, 1.6e-15]}, "kT = 5 eV": {"value": 1e-14, "with_the_methods'_highest_and_lowest_ionisation_energies": [1e-14, 1.1e-14]}, "kT = 10 eV": {"value": 5.3e-14, "with_the_methods'_highest_and_lowest_ionisation_energies": [5.3e-14, 5.4e-14]}}, "on_G₀W₀'s_levels": {"G₀W₀_levels_[binding_eV,kinetic_eV,electrons,make-up]": [[11.0, 22.8, 4, "61% Br 4p, 39% Cl 3p"], [13.8, 19.9, 4, "61% Cl 3p, 38% Br 4p"], [15.2, 21.9, 2, "50% Cl 3p, 39% Br 4p"], [23.8, 16.6, 2, "51% Br 4s, 42% Cl 3s"], [27.7, 12.8, 2, "50% Cl 3s, 41% Br 4s"]], "BEB_cross_section_Å²": {"12 eV": 0.25, "15 eV": 1.19, "20 eV": 3.15, "30 eV": 5.57, "50 eV": 7.35, "70 eV": 7.55, "100 eV": 7.13, "200 eV": 5.4, "500 eV": 3.04, "1000 eV": 1.81}, "its_peak": {"eV": 65, "Å²": 7.57}, "BEB_rate_coefficient_for_Maxwellian_electrons_m³_per_s": {"kT = 2 eV": 1.7e-16, "kT = 3 eV": 1.6e-15, "kT = 5 eV": 1.1e-14, "kT = 10 eV": 5.6e-14}, "agreement": "Its first level, at 11.01 eV, is within 1% of ωB97M-V's vertical ionisation energy without its spin–orbit shift. Its peak is 5% above that on Hartree–Fock's levels, and its rate at kT = 3 eV is 2% above theirs."}, "in_ωB97M-V": {"dipole_moment_D": 0.53, "mean_polarisability_Å³": 5.63}, "atoms_in_ωB97X-D3(BJ)_Å": "Br 0.000 0.000 0.000; Cl -0.634 -0.449 1.982", "run_times": ["ωB97X-D3(BJ) relaxations of a neutral species, with its vibrations, and its single points in four functionals and with spin–orbit coupling, and its ions at that structure, its Hartree–Fock orbitals and its dipole in small fields, in PySCF (2 atoms): 59 s on 4 vCPUs (AMD EPYC).", "ωB97X-D3(BJ) single points of a neutral and its cation, with the neutral's Hartree–Fock orbitals and G0W0 levels, in PySCF (2 atoms): 20 s on 4 vCPUs (AMD EPYC)."]}